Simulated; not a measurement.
{"formula": "Dy3AgGeS7", "space_group": "P6_3", "property": "point defect", "of": {"defect": "Fe on Dy's site"}, "method": {"name": "r²SCAN supercell at one k-point, searched from several starting structures in PBEsol, corrected for its size, and set against HSE06's band edges", "program": "VASP 6.6.1, with our DFT code for the band edges and the permittivity, and pydefect 0.10.1 for the correction", "known_error": "Twenty-nine levels of Ti to Cu, nearly all in tetrahedral semiconductors, were 0.2 eV from measured ones on average, but both in gaps of over 3.5 eV were 0.8 too high; formation energies were 0.5 eV off for Schottky and Frenkel pairs, nearly all in halides, and a like calculation of neutral oxygen vacancies was 0.8 eV off."}, "notes": ["Charges from +3 to −3 were calculated, in a supercell of 48 atoms whose images lie 10.0 Å apart. There, at one mean-value k-point, away from Γ, VASP relaxed 42 defect structures with PBEsol, and then, with r²SCAN, the best at each charge that the defect held. A relaxation stops, often at its first step in the second functional, once it is predicted to gain under 4 meV more in the first or 8 meV in the second, and that gain is counted. One that runs out of steps may have up to 50 meV left. The size correction (after Kumagai and Oba) uses a static permittivity of 15.8 to 16.3 by axis.", "Aligned by the mean electrostatic potential, HSE06's valence-band top lies 0.40 eV below r²SCAN's, and its conduction-band bottom 0.20 eV above r²SCAN's, whose gap is 2.33 eV with the supercell's settings. The 4f electrons of Dy are held in the core, so any band edge, level or trapping that they would bring is left out. Unless it is said below, a deep level stays put while those edges move, so its depth changes by that edge's shift.", "The remaining notes are on the crystal's structure and ground state.", "Dy is calculated as trivalent, with its 4f electrons held in the core, so their moment and levels are left out. Its PAW file is pslibrary's, regenerated with an added f projector that was set by agreement with VASP.", "r²SCAN puts Cu's and Ag's filled d levels too high, so such a compound's gap is typically 0.6 to 1.1 eV too narrow, and can close."], "caution": "Some of these results are doubtful; see the notes after them.", "values": {"host_band_gap_eV": 2.92, "stable_charges": [2, 1, 0, -1, -2], "transition_levels": [{"charges": "+2/+1", "above_valence_band_eV": 0.24, "below_conduction_band_eV": 2.68}, {"charges": "+1/0", "above_valence_band_eV": 0.28, "below_conduction_band_eV": 2.64}, {"charges": "0/-1", "above_valence_band_eV": 0.98, "below_conduction_band_eV": 1.95}, {"charges": "-1/-2", "above_valence_band_eV": 2.37, "below_conduction_band_eV": 0.56}], "formation_energy_with_fermi_level_at_valence_band_top_eV": {"+3": 1.17, "+2": 1.16, "+1": 1.4, "0": 1.68, "-1": 2.65, "-2": 5.02, "-3": 8.21}, "formation_energy_with_fermi_level_in_mid_gap_eV": 1.19, "growth_for_these_energies": {"favours_the_defect": "most", "chemical_potentials_from_elements_at_0_K_eV": {"Fe": -0.81, "Dy": -5.36}, "in_equilibrium_with": ["the phases into which the crystal would decompose, in its place", "solid GeS₂ from the Materials Project", "solid Dy₂S₃ (structure by analogy)", "solid Ag₂GeS₃ from our own calculations", "solid AgFeS₂ from the Materials Project"]}, "unpaired_electrons_outside_4f_shells": {"+2": 3, "+1": 4, "0": 5, "-1": 4, "-2": 3}, "capture_of_a_carrier": {"charge_before": 0, "captures": "electron", "zero_phonon_line_eV": 1.95, "relaxation_energy_eV": 0.37, "mean_phonon_energy_meV": 26, "huang_rhys_factor": 14.2, "classical_barrier_to_nonradiative_capture_eV": 1.69, "emission_peak_if_radiative_eV": 1.58, "emission_width_at_300_K_eV": 0.34}}, "structure": {"cell": {"a": 9.981, "c": 5.774}, "sites": [["Ag", "2a", 0, 0, 0], ["Dy", "6c", 0.1332, 0.361, 0.3978], ["Ge", "2b", "1/3", "2/3", 0.813], ["S", "2b", "1/3", "2/3", 0.1919], ["S", "6c", 0.107, 0.275, 0.9366], ["S", "6c", 0.1016, 0.5807, 0.6514]], "relaxed_in": "r²SCAN", "starting_structure": "a guess, made by putting other elements into another crystal's structure, and relaxing or resizing it with learned potentials"}, "ground_state": {"method": "r²SCAN", "program": "our DFT code", "energy_above_hull_meV_per_atom": 10, "magnetic_order_without_4f_moments": "none"}, "notes_on_the_results": {"notes": ["At a charge of −1, with four unpaired electrons and 92% of the atoms' spin on one Fe, it has 5 S at 2.32 to 2.68 Å, where Dy had 8 S at 2.77 to 3.20 Å and 1 Ag at 3.21 Å (of which 1 Ag is now 3.59 Å away and 3 S are now 3.69 to 4.00 Å away), and lies 0.9 Å off the site. At a charge of −2, with three unpaired electrons and 94% of the atoms' spin on one Fe, it has 4 S at 2.29 to 2.52 Å, where Dy had 8 S at 2.77 to 3.20 Å and 1 Ag at 3.21 Å (of which 1 Ag is now 3.89 Å away and 4 S are now 3.42 to 4.29 Å away), and lies 1.2 Å off the site. At a charge of 0, with five unpaired electrons and 82% of the atoms' spin on one Fe, it has 5 S at 2.32 to 3.07 Å and 1 Ag at 3.25 Å, where Dy had 8 S at 2.77 to 3.20 Å and 1 Ag at 3.21 Å (of which 3 S are now 3.82 to 3.94 Å away), and lies 0.9 Å off the site. At a charge of +1, with four unpaired electrons and 87% of the atoms' spin on one Fe, it has 5 S at 2.27 to 2.42 Å, where Dy had 8 S at 2.77 to 3.20 Å and 1 Ag at 3.21 Å (of which 1 Ag is now 3.75 Å away and 3 S are now 3.75 to 4.09 Å away), and lies 1.0 Å off the site. At a charge of +2, with three unpaired electrons and 91% of the atoms' spin on one Fe, it has 6 S at 2.29 to 2.76 Å, where Dy had 8 S at 2.77 to 3.20 Å and 1 Ag at 3.21 Å (of which 1 Ag is now 3.93 Å away and 2 S are now 3.62 to 3.79 Å away), and lies 0.7 Å off the site, and one S atom has moved 1.8 Å off its site, and two S have formed a bond of 2.11 Å.", "At a charge of +3 it or the atoms near it can rearrange, but the best such structure that was found misses being stable by 0.01 eV where it comes nearest: it has 6 S at 2.19 to 2.54 Å, where Dy had 8 S at 2.77 to 3.20 Å and 1 Ag at 3.21 Å (of which 1 Ag is now 3.92 Å away and 2 S are now 3.52 to 3.56 Å away), and lies 0.7 Å off the site, and 2 S atoms have moved 1.7 to 1.9 Å off their sites, and two S have formed a bond of 2.12 Å.", "These energies put the crystal 10 meV per atom above its competing phases of other formulas, which is within the functional's error, so it is taken as level with them, which narrows the chemical potentials' range or fixes them.", "At a charge of 0 the defect can capture an electron from the conduction-band bottom, which frees 1.95 eV. The atoms then move, by 4.2 amu^½ Å in mass-weighted distance, and give 0.37 eV to phonons, so the emission peaks at 1.58 eV. Of that relaxation, 0.15 eV is the correction for the cell's size, mostly for the ions' polarisation beyond it. The motion and its forces are only those within the cell. By the forces that set off that motion, the phonons' mean energy is 26 meV, and so the Huang–Rhys factor is 14. That makes the band 0.23 eV wide at half its height in the cold, and 0.34 eV at 300 K. The two states' parabolas cross 1.7 eV up, which is the classical barrier to capture without light. Any error in HSE06's gap passes into these energies. Stiff modes rule the phonons' mean energy, so the Huang–Rhys factor is a lower bound. This isn't the light of a transition within Fe's own d or f shells, which wasn't calculated. The electron is taken from its band's edge, though by this method it first traps itself in this crystal, by perhaps 0.19 eV, which would lower the zero-phonon line by as much. In our tests in GaN, this method's emission peaks were 0.15 to 0.9 eV too low.", "Where Fe has a partly filled d or f shell, its levels are less sure, since r²SCAN misplaces such a shell. That near the valence-band top, and at so high a charge, (+2/+1) may not lie in the gap at all, given the error of the correction for the cell's size.", "With the Fermi level less than 0.41 eV below the conduction-band bottom its energy is below zero, so it would form until it had pushed the Fermi level back.", "At a charge of −3, where it isn't stable, the last carriers may be the band's own, which only so small a cell holds near the defect. The level (+2/+1) lies inside r²SCAN's own valence band, and would leave the gap if it moved with that edge to HSE06's. The level (+1/0) lies inside r²SCAN's own valence band, and would leave the gap if it moved with that edge to HSE06's. The charge +1 is stable by only 0.02 eV, which is within this method's error, so it may not be stable at all. Only the nearest neighbours are listed, so longer bonds may be left out. HSE06 often makes so wide a gap too narrow, by a few tenths of an eV or, in the widest, by over 2 eV, so levels may lie further from one edge or both than is given, and one just inside the true gap may be missed. The edges' error also passes into the formation energies of charged states, and of those with a shallow or localised carrier."]}, "run_times": {"this_property": ["Our DFT code, r²SCAN single point (24 atoms, 36 k-points): 14 s on 4 vCPUs (AMD EPYC).", "Our DFT code, HSE06 single point with band energies (24 atoms, 36 k-points, bands at 4 k-points): 11 min on 16 vCPUs (Intel Xeon).", "Our DFT code, r²SCAN single point with band energies (24 atoms, 45 k-points, bands at 4 k-points): 22 s on 4 vCPUs (AMD EPYC).", "Our DFT code, r²SCAN DFPT Γ-point phonons, permittivity and Born charges with their ground state (24 atoms, 45 k-points, 288-point k-mesh for the field's response in a reduced basis): 26 min on 16 vCPUs (Intel Xeon).", "pydefect, finite-size charge corrections, 50 runs: 1 to 5 s each on 4 vCPUs, summing to 2.2 min.", "Its runs, timed or not, include those on the perfect crystal, and any on an element, but not those behind its hull of competing phases."]}}